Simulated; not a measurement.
{"formula": "HCl", "space_group": "Cmc2_1", "property": "spin–orbit splittings at the band edges", "method": {"name": "r²SCAN with spin–orbit coupling", "program": "dft", "known_error": "In our tests on 11 semiconductors with no atom heavier than tellurium, r²SCAN's split-off energies were typically 5% under the measured ones (in Carrier and Wei, arXiv:cond-mat/0403409), while its gaps are usually too narrow, and its spin splittings have had only one test against measurement (Sakano et al., arXiv:1205.3005)."}, "notes": ["The bands, and so the gap, were made self-consistent with spin–orbit coupling, with no atom moved.", "The remaining notes are on the crystal's structure and ground state.", "In a crystal of molecules, the gap in r²SCAN+rVV10 was typically 35 to 45% narrower than by G₀W₀ in our tests."], "structure": {"cell": {"a": 5.741, "b": 4.899, "c": 5.121}, "sites": [["H", "4a", 0, 0.0632, 0], ["Cl", "4a", 0, 0.2482, 0.1835]], "relaxed_in": "r²SCAN+rVV10", "starting_structure": "a measured one from the Crystallography Open Database"}, "values": {"r²SCAN_gap_without_the_coupling_eV": 6.44, "r²SCAN_gap_with_the_coupling_eV": 6.44, "valence_top_at": "Γ", "conduction_bottom_at": "Γ", "valence_spin_splitting_meV": 0, "valence_spin_splitting_coefficient_α_eV_Å": "under 0.05", "conduction_spin_splitting_meV": 0, "conduction_spin_splitting_coefficient_α_eV_Å": "under 0.05"}, "ground_state": {"method": "r²SCAN+rVV10", "program": "dft", "energy_above_hull_meV_per_atom": 0, "magnetic_order": "none"}, "notes_on_the_results": {"notes": ["Without the coupling, neither edge is a threefold level that lies clear of the other bands, so no split-off energy is given.", "Spins at the valence edge: the band's two branches lie within 1 meV of each other. Near Γ they have no splitting that is linear in k, or one with a coefficient under 0.05 eV Å. The fit gives about 0.007, which is too small to be resolved here.", "Spins at the conduction edge: the band's two branches lie within 1 meV of each other. Near Γ they have no splitting that is linear in k, or one with a coefficient under 0.05 eV Å. The fit gives about 0.021, which is too small to be resolved here.", "The remaining notes are on the crystal's structure and ground state.", "Its volume ends 9% smaller than in the measured structure from which it began. The calculation leaves out thermal and zero-point expansion."]}, "run_times": {"this_property": ["r²SCAN single point, 2 runs (4 atoms): 4 s (128 k-points) and 8 s (512 k-points) on 4 vCPUs (AMD EPYC).", "r²SCAN single point with band energies, 2 runs (4 atoms, 128 k-points): 5 s (bands at 4 k-points) and 9 s (bands at 172 k-points) on 4 vCPUs (AMD EPYC).", "r²SCAN+SOC single point with band energies (4 atoms, 128 k-points, with a search for the band edges over many further k-points): 13 s on 4 vCPUs (AMD EPYC).", "Together these used 2.6 vCPU-minutes."]}}